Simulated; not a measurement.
{"formula": "CaIr3Si7", "space_group": "R-3c", "property": "surface energy and work function", "of": {"face": "(1 0 -1 1)", "termination": "half a plane of IrSi, with Si at 0.48 Å beneath it as cut"}, "method": {"name": "r²SCAN on a slab", "program": "dft", "known_error": "In our r²SCAN tests, work functions were 0.2 eV too low on average and up to 0.7 (37 faces of 16 crystals), and five elements' mean surface energies within 21% of measurement; compounds' are untested."}, "notes": ["The surface stress is rough: in our test on one face of a metal, it went from 0.8 to 1.9 N/m with the mesh and the thickness.", "The cut leaves half of one plane on each side, and a face that ends in a whole plane can have very different values.", "The cut breaks 15.0 Ir–Si (2.44 to 2.52 Å), 11.2 Ca–Si (3.12 to 3.19 Å), 7.5 Si–Si (2.57 Å) and 5.6 Ca–Ir (3.07 Å) bonds per nm², for the two new faces together.", "The slab is bare and stoichiometric. A learned potential (PET-OMat) chose its cut and starting positions, from which r²SCAN relaxed it. A reconstruction may have been missed, and no other thickness was tried.", "The values leave out spin–orbit coupling."], "caution": "Some of these results are doubtful; see the notes after them.", "structure": {"cell": {"a": 7.601, "c": 20.002}, "sites": [["Ca", "6b", 0, 0, 0], ["Ir", "18e", 0.3206, 0, 0.25], ["Si", "6a", 0, 0, 0.25], ["Si", "36f", 0.0129, 0.2016, 0.1372]], "relaxed_in": "r²SCAN", "starting_structure": "a calculated one from the Materials Project", "slab": {"atoms": 88, "thickness_A": 12.5, "surface_cell": {"a": 7.6, "b": 14.04, "gamma": 90.0}}}, "values": {"surface_energy_J_per_m2": 1.73, "work_function_eV": 4.38, "tensile_surface_stress_averaged_over_directions_N_per_m": 0.7, "outer_atoms_move_out_from_slab_middle_A": {"Si": -0.43, "Ir": -0.25}}, "ground_state": {"method": "r²SCAN", "program": "dft", "energy_above_hull_meV_per_atom": 0, "magnetic_order": "none"}, "notes_on_the_results": {"notes": ["Relaxing forms new Si–Si bonds of 2.43 Å in place of severed ones.", "It moves Si atoms by up to 1.8 Å, so the values are of a face that has rearranged, and may no longer end as it was cut.", "Another cut of this face gives 1.68 J/m², as the mean of its two sides.", "Another cut of this face gives 1.72 J/m², as the mean of its two sides."]}, "run_times": {"this_property": ["The learned potential PET-OMat, first guess at the structure, which DFT may not use (22 atoms): 16 s on 4 vCPUs (AMD EPYC).", "The learned potential PET-OMat, screening and relaxations of candidate slabs, 3 runs (at most 112 atoms): from 2.3 min (1 face) to 6.6 min (14 faces) on 16 vCPUs (AMD EPYC), summing to 12 min.", "r²SCAN relaxation in a fixed cell, 7 runs (cell with vacuum): from 27 s (44 atoms, 25 k-points, 5 steps) to 4.4 min (88 atoms, 15 k-points, 7 steps) on 16 vCPUs (AMD EPYC), summing to 17 min.", "r²SCAN single point, 12 runs: from 28 s (22 atoms, 640 k-points) to 5.4 min (88 atoms, 35 k-points, cell with vacuum) on 16 vCPUs (AMD EPYC), summing to 30 min.", "Together these used 16 vCPU-hours.", "These runs were for 7 cuts of its faces together."]}}